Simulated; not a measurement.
{"formula": "Cs2Li3I5", "space_group": "C2/m", "property": "surface energy and band edges", "of": {"face": "(0 0 1)", "termination": "half a plane of I, with I at 1.88 Å and Li at 2.02 Å beneath it as cut"}, "method": {"name": "r²SCAN+rVV10 on a slab, with HSE06 for the band edges that are marked so", "program": "dft", "known_error": "In our tests on ten faces, ionisation energies were on average 0.4 eV off in HSE06 and 0.8 in r²SCAN, and up to 1.1 and 1.7 too low (MgO), and seven faces' affinities 0.3 and 0.4 eV off on average, and up to 0.9 and 1.2; the surface energy is untested."}, "notes": ["The band edges are the crystal's own, and leave out the face's states in the gap.", "The cut leaves half of one plane on each side, and a face that ends in a whole plane can have very different values.", "The cut breaks 10.3 Cs–I (3.78 to 4.27 Å) and 2.6 Li–I (2.72 Å) bonds per nm², for the two new faces together.", "The slab is bare and stoichiometric. A learned potential (PET-OMat) chose its cut and starting positions, from which r²SCAN+rVV10 relaxed it, with its middle held. A reconstruction may have been missed.", "The remaining notes are on the crystal's structure and ground state.", "The gap of a halide in r²SCAN+rVV10 is typically 25 to 35% too narrow, by our tests.", "With spin–orbit coupling a gap in r²SCAN+rVV10 is usually too narrow, so it needn't be nearer the real one than the gap without."], "caution": "Some of these results are doubtful; see the notes after them.", "values": {"surface_energy_J_per_m2": 0.24, "ionisation_energy_eV": 7.05, "electron_affinity_eV": 2.5, "ionisation_energy_hse06_eV": 7.39, "electron_affinity_hse06_eV": 2.44, "gap_at_face_eV": 4.04, "filled_surface_states_above_valence_top_eV": 0.51, "tensile_surface_stress_averaged_over_directions_N_per_m": -0.1, "outer_atoms_move_out_from_slab_middle_A": {"I": 0.14}}, "structure": {"cell": {"a": 16.652, "b": 4.653, "c": 10.834, "beta": 115.58}, "sites": [["Cs", "4i", 0.1841, 0, 0.7256], ["Li", "2a", 0, 0, 0], ["Li", "4i", 0.4489, 0, 0.7071], ["I", "2d", 0, 0.5, 0.5], ["I", "4i", 0.1418, 0, 0.3079], ["I", "4i", 0.3972, 0, 0.0588]], "relaxed_in": "r²SCAN+rVV10", "starting_structure": "a calculated one from the Materials Project", "slab": {"atoms": 60, "thickness_A": 29.3, "surface_cell": {"a": 8.64, "b": 9.31, "gamma": 74.4}}}, "ground_state": {"method": "r²SCAN+rVV10", "program": "dft", "energy_above_hull_meV_per_atom": 0, "magnetic_order": "none"}, "notes_on_the_results": {"notes": ["Relaxing forms new Li–I bonds of 2.90 Å in place of severed ones.", "It moves Li atoms by up to 1.3 Å, so the values are of a face that has rearranged, and may no longer end as it was cut.", "The values leave out spin–orbit coupling, which takes the crystal's gap from 4.55 to 4.29 eV, and can move both band edges.", "Another cut of this face gives 0.2 J/m²."]}, "run_times": {"this_property": ["The learned potential PET-OMat, first guess at the structure, which DFT may not use (10 atoms): 8 s on 4 vCPUs (AMD EPYC).", "The learned potential PET-OMat, screening and relaxations of candidate slabs, 3 runs (at most 128 atoms): from 38 s (1 face) to 6.4 min (15 faces) on 16 vCPUs, summing to 8.0 min.", "r²SCAN+rVV10 relaxation in a fixed cell, 8 runs (4 k-points, cell with vacuum): from 15 s (30 atoms, 5 steps) to 2.9 min (80 atoms, 5 steps) on 16 vCPUs, summing to 8.7 min.", "r²SCAN+rVV10 single point, 13 runs: from 7 s (30 atoms, 4 k-points, cell with vacuum) to 91 s (80 atoms, 4 k-points, cell with vacuum) on 16 vCPUs, summing to 7.5 min.", "r²SCAN+rVV10 single point, 2 runs (10 atoms): 15 s (28 k-points) and 28 s (44 k-points) on 4 vCPUs (Intel Xeon).", "r²SCAN+rVV10 single point with band energies, 4 runs (cell with vacuum): from 61 s (60 atoms, 9 k-points, bands at 17 k-points) to 4.2 min (80 atoms, 4 k-points, bands at 14 k-points) on 16 vCPUs, summing to 9.1 min.", "r²SCAN+rVV10 single point with band energies, 2 runs (10 atoms, bands at 1 k-point): 7 s (16 k-points) and 10 s (24 k-points) on 4 vCPUs (Intel Xeon).", "HSE06 single point (10 atoms, 16 k-points): 10 s on 16 vCPUs (AMD EPYC).", "HSE06 single point, 4 runs (cell with vacuum): from 2.6 min to 3.4 min (both of those: 40 atoms, 4 k-points) on 16 vCPUs (Intel Xeon), summing to 12 min.", "Together these used 12 vCPU-hours.", "These runs were for 4 cuts of its faces together."]}}